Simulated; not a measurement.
{"formula": "Ca4PrO(BO3)3", "space_group": "Cm", "property": "orbital make-up of the electronic states", "method": {"name": "r²SCAN, with Löwdin's projections of the states", "program": "our DFT code", "known_error": "In our tests on 61 crystals, our DFT code and VASP agreed within 0.05 eV on a centre and 1 point on a share nine times in ten, but another choice of orbitals often changes a share by 10 to 60% of itself, and typically moves a centre by 0.1 eV, or by 0.3 for an early metal's d and 0.7 for a metal's p."}, "notes": ["Our DFT code projects the states on free atoms' orbitals, made orthogonal by Löwdin's method, and our own script averages over energy, so counts and shares are approximate.", "A shell's centre is the mean energy of the middle 80% of its filled states, over all its element's atoms, and its marks are the means around their 10% and 90% points. Its count includes its share of the bonds, so a formally empty shell has one too.", "What a shell has below the lowest energy that is counted, as in the 2s bands of N, O and F, is left out, so its count can be short.", "Energies are from the valence-band top, and states are counted down to −12 eV. A shell may have gaps between its marks, so its centre is a mean and needn't be a level. Weight in a distant band can pull a mark far out, and the centre too.", "The shares of the highest filled and the lowest empty state are means over any states that are degenerate with them. Those within 0.3 eV can differ, since a flatter band nearby can outweigh that state.", "The rest of the states lies in shells that aren't named, such as most elements' outer s, or in no orbital, as between the atoms. At the lowest empty state it is so large that the named shells are a poor description. Most metals' empty p shells aren't projected on, so their neighbours' counts and shares take in part of that weight.", "The empty d shell of Ca is projected on for the shares, and not for the counts.", "The d shells of Ca and Pr are wide enough to take in part of the neighbours' states, so their weight in the filled states can be too high.", "The remaining notes are on the crystal's structure and ground state.", "Pr is calculated as trivalent, with its 4f electrons held in the core, so their moment and levels are left out. Its PAW file is pslibrary's, regenerated with an added f projector that was set by agreement with VASP.", "Pr's filled 4f level can really lie above the anions' bands, and narrow the gap greatly.", "The gap in r²SCAN is usually too narrow, unless a real 4f level lies inside it."], "structure": {"cell": {"a": 8.139, "b": 16.001, "c": 3.617, "beta": 101.4}, "sites": [["Ca", "4b", 0, 0.1139, 0], ["Ca", "4b", 0.1275, 0.3184, 0.336], ["Pr", "2a", 0.3548, 0, 0.6662], ["B", "2a", 0.7399, 0, 0.3753], ["B", "4b", 0.3122, 0.1953, 0.7572], ["O", "2a", 0.1744, 0, 0.0841], ["O", "2a", 0.5671, 0, 0.277], ["O", "4b", 0.1587, 0.8308, 0.5583], ["O", "4b", 0.325, 0.4251, 0.4242], ["O", "4b", 0.3237, 0.27, 0.9473], ["O", "4b", 0.4537, 0.1467, 0.7606]], "relaxed_in": "r²SCAN", "starting_structure": "a measured one from the Crystallography Open Database"}, "values": {"filled_shells": {"Pr 5d": {"electrons_per_atom": 1.2, "centre_eV": -2.24, "lower_mark_eV": -4.8, "upper_mark_eV": -0.8}, "B 2p": {"electrons_per_atom": 1.1, "centre_eV": -4.14, "lower_mark_eV": -4.6, "upper_mark_eV": -3.4}, "O 2p": {"electrons_per_atom": 5.1, "centre_eV": -2.3, "lower_mark_eV": -5.0, "upper_mark_eV": -0.5}}, "shares_within_0.3_eV_of_the_valence_band_top_percent": {"O 2p": 95, "Ca 3d": 3, "the rest": 2}, "shares_within_0.3_eV_of_the_conduction_band_bottom_percent": {"Pr 5d": 39, "Ca 3d": 23, "O 2p": 8, "B 2p": 2, "the rest": 28}, "shares_of_the_highest_filled_state_percent": {"O 2p": 97, "Ca 3d": 2, "the rest": 1}, "shares_of_the_lowest_empty_state_percent": {"Ca 3d": 18, "O 2p": 1, "B 2p": 1, "the rest": 79}}, "ground_state": {"method": "r²SCAN", "program": "our DFT code", "energy_above_hull_meV_per_atom": 0, "magnetic_order_without_4f_moments": "none"}, "run_times": {"this_property": ["Our DFT code, r²SCAN single point with density of states, 2 runs (18 atoms, 112 k-points, 1,024-point k-mesh for the density of states): 64 to 65 s each on 16 vCPUs (AMD EPYC).", "Of these, the runs added for the analysis of the shells (methods run: r²SCAN) used 17 vCPU-minutes.", "Of these, the runs added for the analysis of the band edges (methods run: r²SCAN) used 17 vCPU-minutes.", "A calculation may also rest on runs that weren't added for it."]}}